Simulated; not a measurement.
{"formula": "AlMoO4", "space_group": "Cmmm", "property": "effective masses", "method": {"name": "r²SCAN+U without spin–orbit coupling or phonons, as the bare bands' conductivity masses, averaged over each edge's carriers at 300 K", "program": "The DFT code and BoltzTraP2 26.3.1"}, "notes": ["A carrier's mass is the harmonic mean over directions.", "The distance to the next band is the least at one k-point, among the states within 0.1 eV of the edge.", "The moments are held in their order, which a real crystal may have lost at 300 K. Another order, even of nearly the same energy, can halve or double a heavy mass.", "These masses can depend strongly on the U, and with the same U two codes differed by a quarter in one of our tests. Real carriers in such a crystal may hop as small polarons, which are left out.", "The remaining notes are on the crystal's structure and ground state.", "The gap in r²SCAN+U may be too narrow, but a U on Mo or W can also open a gap in a crystal that is really a metal.", "r²SCAN+U can choose the wrong magnetic order, or give one to a crystal that really has none.", "A U can give moments to a compound with one d electron that really has none, as it does the metal SrVO₃, and VO₂, whose ions really pair."], "caution": "Some of these results are doubtful; see the notes after them.", "values": {"electron_mass_mₑ": 3.7, "electron_masses_by_direction_mₑ": {"along b": 3.1, "along c": 3.5, "along a": 4.7}, "electron_density_of_states_mass_mₑ": 4.8, "effective_density_of_conduction_states_at_300_K_per_cm3": 2.6e+20, "distance_to_the_next_conduction_band_of_its_spin_eV": 0.35, "hole_mass_mₑ": 2.3, "hole_masses_by_direction_mₑ": {"along c": 0.93, "along b": 6.2, "along a": 10}, "hole_density_of_states_mass_mₑ": 4.8, "effective_density_of_valence_states_at_300_K_per_cm3": 2.6e+20, "distance_to_the_next_valence_band_of_its_spin_eV": 0.94}, "structure": {"cell": {"a": 6.29, "b": 6.439, "c": 2.964}, "sites": [["Al", "2a", 0, 0, 0], ["Mo", "2c", 0.5, 0, 0.5], ["O", "4h", 0.1978, 0, 0.5], ["O", "4i", 0, 0.2914, 0]], "relaxed_in": "r²SCAN+U (U = 2.7 eV on Mo)", "starting_structure": "a calculated one from the Alexandria database"}, "ground_state": {"method": "r²SCAN+U", "program": "dft", "energy_above_hull_meV_per_atom": 23, "magnetic_order": "antiferromagnetic"}, "notes_on_the_results": {"notes": ["The magnetic cell is twice as large as the crystal's primitive cell. That folds the bands, so the next band can be the same one, brought from another wavevector.", "The remaining notes are on the crystal's structure and ground state.", "A U works against bonds between atoms of Mo or W, and favours moments in their place: in our tests with r²SCAN, it removed the pairs of MoO₂'s measured structure, and took the real La₂Mo₂O₇ from 9 to 67 meV per atom above the hull. Here such atoms have moments and lie near enough to bond, so those moments, the structure and any gap may be false, and the crystal may seem more stable than it is."], "on_the_method": {"known_error": "We have no test on magnets or on bands as narrow as its electrons', whose masses depend strongly on the functional and the U, and whose real carriers often hop as small polarons."}}, "run_times": {"this_property": ["r²SCAN+U single point with band energies, 5 runs (12 atoms, 320 k-points, spin-polarised): from 7 s (bands at 93 k-points) to 16 s (bands at 320 k-points) on 16 vCPUs (AMD EPYC), summing to 56 s.", "r²SCAN+U single point with band energies (12 atoms, 320 k-points, bands at 2 k-points, spin-polarised): 9 s on 4 vCPUs (AMD EPYC).", "BoltzTraP2, band interpolation and Boltzmann transport (12 atoms, 6 bands, 592 irreducible k-points): 7 s on 4 vCPUs (Intel Xeon).", "Together these used 16 vCPU-minutes."]}}